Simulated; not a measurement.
{"formula": "La2ZnCoO6", "space_group": "R-3", "property": "band gap and magnetic moments under pressure", "method": {"name": "r²SCAN+U (U = 2.3 eV on Co), from cells of slightly less and more volume with the shape and atoms relaxed, at 0 K", "program": "dft", "known_error": "In our tests of r²SCAN on nine mostly stiff crystals without moments, the gap's dE/d ln V was on average 1.0 eV from the measured one and its dE/dP 7 meV per GPa, though a soft crystal's error per GPa can be many times that, and those tests say nothing of a magnet's slopes."}, "notes": ["The remaining notes are on the crystal's structure and ground state.", "In our tests on oxides, the gap in r²SCAN with a U missed measured ones by 0.5 eV on average, and was about as often too wide as too narrow.", "r²SCAN+U can choose the wrong magnetic order, or give one to a crystal that really has none."], "values": {"gap_slope_with_pressure_meV_per_GPa": 13.1, "gap_slope_with_log_volume_eV": -2.27, "least_direct_gap_slope_with_log_volume_eV": -2.09, "log_moment_slope_with_log_volume": 1.66, "hydrostatic_bulk_modulus_GPa": 173}, "structure": {"cell": {"a": 5.52, "c": 13.186}, "sites": [["La", "6c", 0, 0, 0.2506], ["Zn", "3a", 0, 0, 0], ["Co", "3b", 0, 0, 0.5], ["O", "18f", 0.0161, 0.449, 0.2478]], "relaxed_in": "r²SCAN+U (U = 2.3 eV on Co)", "starting_structure": "a calculated one from the Materials Project"}, "ground_state": {"method": "r²SCAN+U", "program": "dft", "energy_above_hull_meV_per_atom": 0, "band_gap_eV": 1.59, "magnetic_order": "antiferromagnetic"}, "notes_on_the_results": {"notes": ["With 2% less and more volume (steps of 0.02 in ln V), and the shape and atoms relaxed, in the same magnetic order, the pressure changes by +3.62 and −3.29 GPa, which is a bulk modulus of 173 GPa. Each 1% of volume changes a by 0.34% and c by 0.32%.", "The r²SCAN+U gap changes by +43 meV when squeezed and by −47 meV when stretched, so dE/d ln V is −2.27 eV and dE/dP is 13.1 meV per GPa.", "The least direct gap changes by +40 meV when squeezed and by −44 meV when stretched, so its dE/d ln V is −2.09 eV and its dE/dP is 12.1 meV per GPa.", "The integral of the spin density's size, which is 0.15 μB per atom, changes by −3.11% when squeezed and by +3.53% when stretched, so d ln m/d ln V is 1.66."]}, "run_times": {"this_property": ["r²SCAN+U relaxation in a fixed cell, 5 runs (20 atoms, 196 k-points, spin-polarised): from 20 s (2 steps) to 32 s (3 steps) on 16 vCPUs (AMD EPYC), summing to 2.2 min.", "r²SCAN+U single point with band energies, 3 runs (20 atoms, 196 k-points, bands at 38 k-points, spin-polarised): 18 to 22 s each on 16 vCPUs (AMD EPYC), summing to 60 s.", "Together these used 51 vCPU-minutes."]}}